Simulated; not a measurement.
{"formula": "Rb3Rh2H9", "space_group": "P6_3/mmc", "property": "orbital make-up of the electronic states", "method": {"name": "r²SCAN, with Löwdin's projections of the states", "program": "our DFT code", "known_error": "In our tests on 61 crystals, our DFT code and VASP agreed within 0.05 eV on a centre and 1 point on a share nine times in ten, but another choice of orbitals often changes a share by 10 to 60% of itself, and typically moves a centre by 0.1 eV, or by 0.3 for an early metal's d and 0.7 for a metal's p."}, "notes": ["Our DFT code projects the states on free atoms' orbitals, made orthogonal by Löwdin's method, and our own script averages over energy, so counts and shares are approximate.", "A shell's centre is the mean energy of the middle 80% of its filled states, over all its element's atoms, and its marks are the means around their 10% and 90% points. Its count includes its share of the bonds, so a formally empty shell has one too.", "Energies are from the valence-band top, and states are counted down to −12 eV, or −17 for Rb 4p. A shell may have gaps between its marks, so its centre is a mean and needn't be a level. Weight in a distant band can pull a mark far out, and the centre too.", "The shares of the highest filled and the lowest empty state are means over any states that are degenerate with them. Those within 0.3 eV can differ, since a flatter band nearby can outweigh that state.", "The rest of the states lies in shells that aren't named, such as most elements' outer s, or in no orbital, as between the atoms. Most metals' empty p shells aren't projected on, so their neighbours' counts and shares take in part of that weight.", "These states are calculated without spin–orbit coupling, which would split Rb 4p.", "The remaining notes are on the crystal's structure and ground state.", "The gap in r²SCAN is typically 20 to 30% too narrow, by our tests."], "structure": {"cell": {"a": 5.955, "c": 14.841}, "sites": [["Rb", "2b", 0, 0, 0.25], ["Rb", "4f", "1/3", "2/3", 0.0876], ["Rh", "4f", "1/3", "2/3", 0.6652], ["H", "6h", 0.5357, 0.0714, 0.25], ["H", "12k", 0.2164, 0.4328, 0.5955]], "relaxed_in": "r²SCAN", "starting_structure": "a calculated one from the Alexandria database"}, "values": {"filled_shells": {"Rb 4p": {"electrons_per_atom": 6.0, "centre_eV": -10.31, "lower_mark_eV": -10.5, "upper_mark_eV": -10.2}, "Rh 4d": {"electrons_per_atom": 8.3, "centre_eV": -1.59, "lower_mark_eV": -4.7, "upper_mark_eV": -0.1}, "H 1s": {"electrons_per_atom": 1.2, "centre_eV": -2.74, "lower_mark_eV": -5.1, "upper_mark_eV": -1.3}}, "shares_within_0.3_eV_of_the_valence_band_top_percent": {"Rh 4d": 97, "the rest": 3}, "shares_within_0.3_eV_of_the_conduction_band_bottom_percent": {"Rh 4d": 36, "H 1s": 35, "the rest": 28}, "shares_of_the_highest_filled_state_percent": {"Rh 4d": 96, "the rest": 4}, "shares_of_the_lowest_empty_state_percent": {"Rh 4d": 37, "H 1s": 30, "the rest": 33}}, "ground_state": {"method": "r²SCAN", "program": "our DFT code", "energy_above_hull_meV_per_atom": 0, "magnetic_order": "none"}, "notes_on_the_results": {"notes": ["The highest energy at which Rb 4p holds most of the states is −10.13 eV, and the next band begins 4.25 eV above that."]}, "run_times": {"this_property": ["Our DFT code, r²SCAN single point with density of states (28 atoms, 75 k-points, 484-point k-mesh for the density of states): 34 s on 16 vCPUs (Intel Xeon)."]}}